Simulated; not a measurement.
{"material": "amorphous Zr₆₆Si₃₄", "nominal_atomic_percent": {"Si": 34.0, "Zr": 66.0}, "how_its_cells_were_made": "The learned potential PET-MAD-S 1.6 cooled 6 melts of about 100 atoms (starting temperature 2400 to 2800 K) at 27 to 31 K/ps, with its pressure corrected to DFT's, to 45% of their starting temperature, and then to 300 K in a few ps. VASP, in r²SCAN at one k-point, without spin, then relaxed each glass's atoms and volume at 0 K. So fast a quench leaves more disorder than a real glass has, and the composition may really crystallise or unmix.", "cell": "Number 5 of 6. One cell's values scatter about the glass's.", "atoms_in_the_cell": {"Si": 34, "Zr": 66}, "structure": {"method": "A learned potential's quench, relaxed in r²SCAN by VASP.", "cubic_cell_side_angstrom": 12.581, "positions_angstrom": {"Si": [[2.61, 5.59, 2.37], [0.77, 8.57, 6.16], [1.45, 12.39, 11.98], [5.89, 7.31, 0.78], [9.36, 7.68, 5.41], [0.71, 9.27, 2.2], [0.61, 3.67, 6.07], [11.15, 1.86, 9.62], [4.1, 5.2, 7.54], [6.17, 10.28, 6.97], [6.56, 5.84, 8.05], [4.93, 10.47, 9.14], [10.36, 7.05, 3.08], [4.56, 7.07, 11.3], [4.06, 7.06, 5.96], [11.42, 1.85, 2.78], [10.5, 11.2, 12.22], [7.74, 5.86, 4.12], [10.29, 10.24, 8.26], [8.22, 8.01, 0.12], [5.15, 11.23, 0.39], [8.14, 2.69, 6.51], [4.04, 1.84, 9.84], [11.4, 12.23, 4.98], [11.69, 3.74, 1.13], [2.59, 12.54, 6.57], [8.66, 4.03, 11.74], [2.37, 7.13, 10.34], [7.49, 1.11, 8.72], [6.12, 2.7, 1.25], [1.18, 4.72, 9.78], [9.88, 6.21, 9.48], [3.41, 0.56, 3.02], [7.16, 10.7, 3.72]], "Zr": [[10.03, 4.42, 3.19], [8.85, 5.29, 6.62], [2.64, 11.07, 1.52], [2.89, 7.75, 0.78], [3.95, 3.21, 2.84], [6.39, 2.82, 11.14], [12.3, 6.93, 10.76], [11.32, 4.05, 11.11], [7.42, 2.93, 3.8], [11.88, 6.01, 5.2], [11.86, 11.85, 9.92], [5.86, 12.44, 10.77], [3.3, 9.8, 11.2], [4.71, 7.75, 8.73], [5.05, 0.14, 7.75], [11.1, 7.76, 7.53], [7.26, 0.19, 5.79], [5.79, 4.67, 5.56], [5.9, 3.19, 8.11], [0.05, 6.6, 1.9], [11.99, 11.69, 2.13], [9.05, 0.71, 10.94], [8.88, 2.23, 1.12], [7.84, 11.07, 9.03], [10.59, 9.0, 1.21], [6.09, 0.28, 2.43], [0.58, 3.98, 3.34], [8.85, 3.5, 9.09], [11.65, 4.43, 8.15], [8.03, 8.17, 8.13], [4.75, 1.74, 5.19], [2.73, 2.82, 7.61], [7.98, 8.24, 2.81], [6.51, 8.07, 5.48], [11.47, 9.24, 4.24], [5.1, 6.44, 3.26], [7.11, 6.12, 10.79], [0.21, 1.29, 7.51], [1.3, 2.11, 10.5], [2.85, 4.81, 5.07], [8.01, 10.88, 0.74], [11.55, 1.16, 12.48], [1.36, 1.71, 1.45], [9.92, 0.43, 7.51], [1.33, 1.43, 4.57], [8.99, 10.31, 5.85], [1.49, 4.68, 12.53], [10.09, 6.09, 0.25], [4.59, 4.86, 0.39], [0.04, 11.0, 7.01], [0.87, 9.1, 9.07], [9.8, 8.87, 10.68], [1.73, 6.41, 7.63], [2.43, 12.07, 9.29], [10.69, 2.63, 5.45], [2.35, 7.93, 4.0], [0.38, 9.81, 12.11], [9.2, 12.58, 3.36], [1.57, 10.93, 4.39], [3.87, 4.63, 10.13], [4.6, 11.33, 4.81], [5.13, 9.43, 2.37], [3.25, 9.73, 6.92], [7.42, 5.12, 1.4], [6.29, 9.26, 11.27], [3.89, 1.34, 0.02]]}}, "density": {"method": "The volume that VASP's r²SCAN gave after the learned potential's quench.", "known_error": "Against 31 measured amorphous metals it was 3% high on average, and its root-mean-square error in a change was 9%.", "g_per_cm3": 5.82}, "resistivity": {"method": "Calculated by the Kubo–Greenwood formula, in r²SCAN without spin, by our plane-wave PAW DFT code, at 500 eV on a shifted 3×3×3 mesh. The formula's delta function is broadened to a half-width of 0.1 eV at 1/e of its height. The conductivity is averaged over the axes. The structure is VASP's relaxed one, with no thermal motion, so the temperature enters only by the Fermi function. Spin–orbit coupling, localisation beyond the cell, and a real sample's impurities, voids and surfaces are left out.", "known_error": "It narrowly missed our bar on 93 measured amorphous metals with under 40% of Mn, Fe and Co. It was about 10% low on average, and the root-mean-square error of the logarithm was 26% (32% among films), against 53% for one constant. By a split made afterwards, the 71 that are based on transition metals give 21% against 28%, with 83% of clearly different pairs in the right order, where our bar is 85%. All ten that measure over 300 µΩ cm came out at 0.4 to 0.7 of that. Only one of the 93 held nitrogen, and none was a boride or phosphide of an early transition metal.", "cautions": ["Some of these results are doubtful; see the notes after them."], "at_300_k_microohm_cm": 214.0, "at_other_broadenings_microohm_cm": {"0.05 eV": 228.0, "0.2 eV": 201.0, "0.4 eV": 189.0}, "notes_on_the_results": {"cautions": ["In this cell, the program found no broadening at which the conductivity is level at 300 K.", "The ten checked alloys that were calculated at over 200 µΩ cm came out at 0.5 to 1.4 of their measured values, and mostly too low."]}}, "density_of_states": {"method": "Our sums over the same levels, in r²SCAN without spin, by our plane-wave PAW DFT code, each broadened by exp(−x²/s²) with s = 0.15 eV, and counting both spins.", "known_error": "It wasn't checked against measurements. A measured Sommerfeld coefficient is larger than the bare one, by the electrons' coupling to vibrations and spins.", "at_the_fermi_level_per_ev_and_atom": 0.74}, "run_times": ["r²SCAN ground state and Kubo–Greenwood sums in our DFT code (100 atoms): 218 s on 16 vCPUs (AMD EPYC)."]}